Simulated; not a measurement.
{"formula": "BaLaBr5", "space_group": "C2/c", "property": "electric field gradients and quadrupole couplings", "method": {"name": "r²SCAN+rVV10", "program": "dft", "known_error": "In our tests on 74 crystals, 83 quadrupole couplings of various elements lay typically 10% from the measured ones, and within 25% four times in five, though small ones can be far off."}, "notes": ["The gradients are for atoms at rest. Vzz is the tensor's principal value of largest size. A coupling is the size of eQVzz/h, for the isotope's tabulated quadrupole moment Q (Stone, IAEA, INDC(NDS)-0833, 2021). A site's number counts its element's sites in the structure's order.", "The remaining notes are on the crystal's structure and ground state.", "The gap of a halide in r²SCAN+rVV10 is typically 25 to 35% too narrow, by our tests."], "caution": "Some of these results are doubtful; see the notes after them.", "structure": {"cell": {"a": 5.898, "b": 20.629, "c": 7.306, "beta": 93.13}, "sites": [["Ba", "4e", 0, 0.174, 0.25], ["La", "4e", 0, 0.4209, 0.25], ["Br", "4e", 0, 0.8683, 0.25], ["Br", "8f", 0.0053, 0.3066, 0.991], ["Br", "8f", 0.25, 0.4645, 0.6047]], "relaxed_in": "r²SCAN+rVV10", "starting_structure": "a calculated one from the Alexandria database"}, "values": {"sites": {"Ba": {"Vzz_1e21_V_per_m2": 4.43, "asymmetry": 0.04, "isotope": "137Ba", "quadrupole_coupling_size_MHz": 25.3, "highest_NQR_line_MHz": 12.6}, "La": {"Vzz_1e21_V_per_m2": 7.05, "asymmetry": 0.48, "isotope": "139La", "quadrupole_coupling_size_MHz": 35.1, "highest_NQR_line_MHz": 7.35}, "Br1": {"Vzz_1e21_V_per_m2": 11.1, "asymmetry": 0.87, "Vzz_axis": "along a", "isotope": "79Br", "quadrupole_coupling_size_MHz": 82.8, "highest_NQR_line_MHz": 46.4}, "Br2": {"Vzz_1e21_V_per_m2": -3.9, "asymmetry": 0.93, "Vzz_axis": "at 81° to its shortest bond (to La)", "isotope": "79Br", "quadrupole_coupling_size_MHz": 29.1, "highest_NQR_line_MHz": 16.5}, "Br3": {"Vzz_1e21_V_per_m2": -11.3, "asymmetry": 0.42, "Vzz_axis": "at 78° to its shortest bond (to La)", "isotope": "79Br", "quadrupole_coupling_size_MHz": 84.0, "highest_NQR_line_MHz": 43.2}}}, "ground_state": {"method": "r²SCAN+rVV10", "program": "dft", "energy_above_hull_meV_per_atom": 13, "magnetic_order": "none"}, "notes_on_the_results": {"notes": ["By Löwdin's projections, Br1's p orbital along the axis of Vzz holds 1.74 electrons, and the two across it 1.86 each on average; Br2's p orbital along the axis of Vzz holds 1.82 electrons, and the two across it 1.79 each on average; Br3's p orbital along the axis of Vzz holds 1.87 electrons, and the two across it 1.76 each on average. These counts move charge from anions to cations, so they compare only between sites with like neighbours, and to about 0.03 electron. In our tests an imbalance of under 0.2 electron followed the gradient poorly.", "Where the asymmetry is near 1, Vzz's sign and axis say little."]}, "run_times": {"this_property": ["r²SCAN+rVV10 single point with electric field gradients (14 atoms, 108 k-points): 8 s on 16 vCPUs (Intel Xeon).", "r²SCAN+rVV10 single point (14 atoms, 108 k-points): 24 s on 16 vCPUs (Intel Xeon).", "Together these used 8.5 vCPU-minutes."]}}